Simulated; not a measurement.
{"formula": "Sr2AuP", "space_group": "Fm-3m", "property": "band gap", "method": {"name": "HSE06, without phonons or spin–orbit coupling, but for the values that name the coupling", "program": "dft", "known_error": "In our tests on 27 semiconductors to which it gave under 1 eV, HSE06 missed the measured gap by 0.2 eV on average."}, "notes": ["HSE06's band edges were sought on its k-mesh, at points where the ground state's bands lie at or near their edges, and where its own levels pointed to a narrower gap. So a place that symmetry doesn't fix is usually taken from those bands, and is only rough.", "The change that spin–orbit coupling makes to the gap is from HSE06 made self-consistent with it.", "In our tests on 16 gaps under 4 eV, HSE06 with the coupling was 0.2 eV narrower than measured on average, and it can be 1 eV narrower in an ionic crystal.", "Coordinates of k are in the reciprocal axes of the conventional cell."], "values": {"band_gap_eV": 0.91, "gap_type": "indirect", "valence_top_at": "L", "conduction_bottom_at": "near k = (0.43, 0, 0)", "least_direct_gap_eV": 1.33, "least_direct_gap_at": "L", "band_gap_with_spin_orbit_eV": 0.84, "least_direct_gap_with_spin_orbit_eV": 0.96}, "structure": {"cell": {"a": 7.466}, "sites": [["Sr", "8c", 0.25, 0.25, 0.25], ["Au", "4a", 0, 0, 0], ["P", "4b", 0.5, 0.5, 0.5]], "relaxed_in": "r²SCAN+rVV10", "starting_structure": "a calculated one from the Alexandria database"}, "ground_state": {"method": "r²SCAN+rVV10", "program": "dft", "energy_above_hull_meV_per_atom": 61, "band_gap_eV": 0.8, "band_gap_with_spin_orbit_eV": 0.74, "magnetic_order": "none"}, "notes_on_the_results": {"notes": ["The remaining notes are on the crystal's structure and ground state.", "Another structure of this formula, one from Alexandria in space group P2_1/m, lies 24 meV per atom below the crystal."]}, "run_times": {"this_property": ["HSE06 single point with band energies, 2 runs (4 atoms): 6 s (4×4×4 k-mesh, bands at 1 k-point) and 7 s (5×5×5 k-mesh, bands at 4 k-points) on 16 vCPUs (AMD EPYC).", "HSE06+SOC single point with band energies (4 atoms, 4×4×4 k-mesh, bands at 1 k-point): 16 s on 16 vCPUs (Intel Xeon).", "Together these used 7.7 vCPU-minutes."]}}